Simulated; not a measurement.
{"formula": "RuO2", "space_group": "P4_2/mnm", "property": "relaxed structure and ground state", "method": {"name": "revPBE", "program": "dft", "in_general": "The crystal is relaxed with density functional theory in a plane-wave PAW code, using revPBE, a GGA functional, with spin. DFT starts from a learned potential's guess (PET-MAD or PET-OMat) where that lies near the starting structure, and from the starting structure too where the guess goes far. A few collinear magnetic orders are tried wherever a moment survives, and the relaxation keeps the starting symmetry unless such an order lowers it. All this is at 0 K, for perfectly ordered crystals, without zero-point energy, spin–orbit coupling, a Hubbard U or long-range dispersion forces."}, "values": {"volume_Å3_per_atom": 10.8, "density_g_per_cm3": 6.82, "formation_energy_eV_per_atom": -0.859, "band_gap_eV": 0.0, "magnetic_order": "none"}, "structure": {"cell": {"a": 4.552, "c": 3.127}, "sites": [["Ru", "2a", 0, 0, 0], ["O", "4f", 0.3056, 0.3056, 0]], "relaxed_in": "revPBE", "starting_structure": "a measured one from the Crystallography Open Database", "before_relaxation": {"space_group": "P4_2/mnm", "cell": {"a": 4.492, "c": 3.107}, "sites": [["Ru", "2a", 0, 0, 0], ["O", "4f", 0.3058, 0.3058, 0]]}}, "measured": ["Measured at an unlisted temperature: a = 4.492 Å and c = 3.107 Å (Baur and Khan, Acta Crystallographica B, 1971; COD 9007541). The relaxed volume is 3.4% larger. In the measured cell, the relaxed fractional coordinates put every atom within 0.01 Å of its measured place."], "notes_on_the_results": {"notes": ["Relaxed RuO₂: space group P4_2/mnm, 6 atoms in the primitive cell, 10.80 Å³ per atom, 6.82 g/cm³", "Neighbours: Ru has 6 O (2 at 1.97 and 4 at 2.00 Å) [RuO₆ octahedron, angles 77 to 103°]. O has 3 Ru (1 at 1.97 and 2 at 2.00 Å). The shortest Ru–Ru distance is 3.13 Å.", "Formation energy: −0.859 eV per atom, from hcp Ru (space group P6_3/mmc) and O₂ molecules.", "Magnetism: no moments. No lower state came from starting with parallel or opposed spins.", "Band gap (revPBE): none, so it is a metal. The density of states at the Fermi level, averaged over about 0.1 eV, is 0.61 per eV per atom."]}, "run_times": {"this_calculation": ["revPBE single point, 13 runs: from 2 s (6 atoms, 300 k-points, light settings) to 38 s (12 atoms, 150 k-points, spin-polarised, light settings) on 4 vCPUs, summing to 2.2 min.", "revPBE relaxation (6 atoms, 588 k-points, 5 steps): 15 s on 4 vCPUs (Intel Xeon).", "revPBE single point with band energies (6 atoms, 648 k-points, bands at 301 k-points): 13 s on 4 vCPUs (Intel Xeon).", "Together these used 11 vCPU-minutes."]}}